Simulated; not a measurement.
{"formula": "NiZr6N3", "space_group": "P2_1/m", "property": "plasma frequency and Fermi velocity", "method": {"name": "r²SCAN", "program": "The DFT code and BoltzTraP2 26.3.1", "known_error": "In our tests on 28 metals, its plasma frequencies missed the measured ones by 13% in the median and were mostly too high, most of all in the magnets Fe and FeSn, at 1.7 and 2.6 times the measured."}, "notes": ["BoltzTraP2 interpolated the bands from 480 irreducible k-points. The sums over the Fermi surface are at 300 K, without spin–orbit coupling. The plasma frequency is Drude's, unscreened. All electrons are taken to have one mean free path λ, which isn't calculated. Correlations that make electrons heavier are left out."], "structure": {"cell": {"a": 9.826, "b": 3.272, "c": 10.288, "beta": 110.73}, "sites": [["Ni", "2e", 0.1255, 0.25, 0.3862], ["Zr", "2e", 0.032, 0.25, 0.8656], ["Zr", "2e", 0.2676, 0.25, 0.1622], ["Zr", "2e", 0.4326, 0.25, 0.7219], ["Zr", "2e", 0.6517, 0.25, 0.5614], ["Zr", "2e", 0.6607, 0.25, 0.0615], ["Zr", "2e", 0.8657, 0.25, 0.3732], ["N", "2e", 0.224, 0.25, 0.7782], ["N", "2e", 0.461, 0.25, 0.3603], ["N", "2e", 0.8581, 0.25, 0.9837]], "relaxed_in": "r²SCAN", "starting_structure": "a calculated one from the Alexandria database"}, "values": {"plasma_frequency_eV": 2.23, "rms_fermi_velocity_1e5_m_per_s": 2.46, "resistivity_times_mean_free_path_1e-16_ohm_m2": 27.0, "lowest_plasma_frequency_eV": 1.54, "highest_plasma_frequency_eV": 3.0, "resistivity_times_mean_free_path_along_best_axis_1e-16_ohm_m2": 16.1, "resistivity_times_mean_free_path_along_worst_axis_1e-16_ohm_m2": 48.6}, "ground_state": {"method": "r²SCAN", "program": "dft", "energy_above_hull_meV_per_atom": 93, "magnetic_order": "none"}, "notes_on_the_results": {"notes": ["The plasma frequency is 3.00 eV along b, 1.88 at 16° from c and 1.54 at 16° from the normal to the bc plane, with a root mean square of 2.23. On their own k-mesh, these sums have 0.49 states per eV and atom at the Fermi level.", "The resistivity times λ is 16.1 × 10⁻¹⁶ Ω m² along b, 35.2 along c and 48.6 normal to the bc plane, with a harmonic mean of 27.0."]}, "run_times": {"this_property": ["r²SCAN single point with band energies, 5 runs (20 atoms, 144 k-points): from 30 s (bands at 72 k-points) to 2.4 min (bands at 320 k-points) on 16 vCPUs (Intel Xeon), summing to 5.5 min.", "BoltzTraP2, band interpolation and Boltzmann transport, 3 runs (20 atoms): from 3 s (10 bands, 72 irreducible k-points) to 3 s (11 bands, 480 irreducible k-points) on 4 vCPUs (Intel Xeon), summing to 9 s.", "Together these used 89 vCPU-minutes."]}}